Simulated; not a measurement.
{"formula": "Sc4PdZn3", "space_group": "P4/mmm", "property": "relaxed structure and formation energy", "method": {"name": "r²SCAN", "program": "dft", "known_error": "On alloys and other crystals with few anions or none in our tests, it missed measured formation enthalpies by 0.05 eV per atom and volumes by 1.5% on average. Its competing phases and elements may have used one too. Put on one zero, their energies agreed within 0.13 meV per atom in nine of ten, but about one magnetic run in fifty ended in another state."}, "notes": ["A learned potential took the relaxation's first steps, and DFT finished it. No distortion of lower symmetry was looked for, except any that an order of spins or orbitals brings, so the crystal may be unstable against one.", "The hull is built from a list of measured and predicted phases of these elements, in the same method. Most of those were relaxed by a learned potential and then loosely by DFT, which in a few left the potential's cell as it was.", "In our tests the cohesive energies of 22 transition metals missed by 0.4 eV per atom on average, and a compound carries its elements' errors in proportion.", "The states at the Fermi level are averaged over about 0.1 eV.", "A label such as Sc1 counts that element's sites, in the structure's order.", "Our list of phases has no other structure of this formula, so none was compared."], "values": {"formation_energy_eV_per_atom": -0.536, "energy_above_hull_meV_per_atom": 0, "cohesive_energy_eV_per_atom": 3.61, "band_gap_eV": 0.0, "states_at_fermi_level_per_eV_per_atom": 0.7, "unenhanced_sommerfeld_coefficient_mJ_per_K2_per_mol_of_atoms": 1.65, "density_g_per_cm3": 5.47, "volume_Å3_per_atom": 18.31, "magnetic_order": "none", "dimensions_of_bonding": 3, "is_polar": false, "nearest_neighbours_Å": {"Sc–Pd": 2.85, "Sc–Zn": 2.87}, "neighbours": {"Sc1": "4 Pd at 2.85 Å, 4 Zn at 2.89 Å and 6 Sc (1 at 3.22 and 5 at 3.33 Å)", "Sc2": "8 Zn (4 at 2.87 and 4 at 2.88 Å) and 6 Sc at 3.33 Å", "Pd": "8 Sc at 2.85 Å, 2 Zn at 3.30 Å and 4 Pd at 3.33 Å", "Zn1": "8 Sc at 2.88 Å and 6 Zn (2 at 3.32 and 4 at 3.33 Å)", "Zn2": "8 Sc (4 at 2.87 and 4 at 2.89 Å), 1 Pd at 3.30 Å and 5 Zn (1 at 3.32 and 4 at 3.33 Å)"}, "lowest_mixture_of_other_formulas": [{"formula": "Sc6PdZn5", "space_group": "Cmmm", "share_of_atoms": 0.75, "formation_energy_eV_per_atom": -0.493, "structure_is_from": "Alexandria"}, {"formula": "Sc2PdZn", "space_group": "P4/mmm", "share_of_atoms": 0.25, "formation_energy_eV_per_atom": -0.663, "structure_is_from": "OQMD"}], "energy_above_that_mixture_meV_per_atom": 0}, "structure": {"cell": {"a": 3.328, "c": 13.222}, "sites": [["Sc", "2g", 0, 0, 0.1219], ["Sc", "2g", 0, 0, 0.3739], ["Pd", "1c", 0.5, 0.5, 0], ["Zn", "1d", 0.5, 0.5, 0.5], ["Zn", "2h", 0.5, 0.5, 0.2492]], "relaxed_in": "r²SCAN", "before_relaxation": {"source": "a calculated one from the Alexandria database", "space_group": "P4/mmm", "cell": {"a": 3.348, "c": 13.268}, "sites": [["Sc", "2g", 0, 0, 0.123], ["Sc", "2g", 0, 0, 0.3737], ["Pd", "1c", 0.5, 0.5, 0], ["Zn", "1d", 0.5, 0.5, 0.5], ["Zn", "2h", 0.5, 0.5, 0.2497]]}}, "notes_on_the_results": {"notes": ["The formation energy is relative to hcp Sc (ferromagnetic in r²SCAN, unlike the real metal; the moments lower it by about 40 meV per atom), fcc Pd (ferromagnetic in r²SCAN, unlike the real metal; the moments lower it by about 10 meV per atom) and hcp Zn.", "The relaxed crystal is itself among the listed phases, one from Alexandria.", "No lower state came from starting with parallel or opposed spins."]}, "run_times": {"relaxation_and_ground_state": ["The learned potential PET-MAD, first guess at the structure, which DFT may not use (8 atoms): 9 s on 4 vCPUs (Intel Xeon).", "r²SCAN single point, 10 runs: from 8 s (8 atoms, 256 k-points, light settings) to 35 s (16 atoms, 128 k-points, spin-polarised, light settings) on 4 vCPUs (AMD EPYC), summing to 3.2 min.", "r²SCAN single point (16 atoms, 128 k-points, spin-polarised, light settings): 16 s on 16 vCPUs (AMD EPYC).", "r²SCAN relaxation (8 atoms, 256 k-points, 4 steps): 14 s on 4 vCPUs (AMD EPYC).", "r²SCAN relaxation (8 atoms, 676 k-points, 4 steps): 14 s on 16 vCPUs (AMD EPYC).", "r²SCAN single point with band energies (8 atoms, 288 k-points, bands at 169 k-points): 22 s on 4 vCPUs (AMD EPYC).", "Together these used 24 vCPU-minutes."]}}